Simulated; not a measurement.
{"formula": "Tc6PdPt", "space_group": "P-6m2", "property": "relaxed structure and formation energy", "method": {"name": "r²SCAN", "program": "dft", "known_error": "On alloys and other crystals with few anions or none in our tests, it missed measured formation enthalpies by 0.05 eV per atom and volumes by 1.5% on average. Its competing phases and elements may have used any of our builds. Put on one zero, their energies agreed within 0.13 meV per atom in nine of ten, but about one magnetic run in fifty ended in another state."}, "notes": ["A learned potential took the relaxation's first steps, and DFT finished it. No distortion of lower symmetry was looked for, except any that an order of spins or orbitals brings, so the crystal may be unstable against one.", "The values with spin–orbit coupling rest on a further run, with no atom moved. All the others leave it out.", "The hull is built from a list of measured and predicted phases of these elements, in the same method. Most of those were relaxed by a learned potential and then loosely by DFT, which in a few left the potential's cell as it was.", "In our tests the cohesive energies of 22 transition metals missed by 0.4 eV per atom on average, and a compound carries its elements' errors in proportion.", "The density takes Tc's mass number as 98.", "The states at the Fermi level are averaged over about 0.1 eV.", "A label such as Tc1 counts that element's sites, in the structure's order.", "The formation energy is relative to hcp Tc, fcc Pd (ferromagnetic in r²SCAN, unlike the real metal; the moments lower that metal by about 10 meV per Pd atom) and fcc Pt.", "Our list of phases has no other structure of this formula, so none was compared.", "Technetium has no stable isotope, so this crystal is radioactive."], "structure": {"cell": {"a": 5.507, "c": 4.361}, "sites": [["Tc", "3j", 0.5094, 0.4906, 0], ["Tc", "3k", 0.8246, 0.1754, 0.5], ["Pd", "1a", 0, 0, 0], ["Pt", "1d", "1/3", "2/3", 0.5]], "relaxed_in": "r²SCAN", "before_relaxation": {"source": "a calculated one from the Open Quantum Materials Database", "space_group": "P-6m2", "cell": {"a": 5.546, "c": 4.398}, "sites": [["Tc", "3j", 0.5086, 0.4914, 0], ["Tc", "3k", 0.8261, 0.1739, 0.5], ["Pd", "1a", 0, 0, 0], ["Pt", "1d", "1/3", "2/3", 0.5]]}}, "values": {"formation_energy_eV_per_atom": -0.199, "energy_above_hull_meV_per_atom": 0, "cohesive_energy_eV_per_atom": 6.12, "band_gap_eV": 0.0, "states_at_fermi_level_per_eV_per_atom": 0.37, "unenhanced_sommerfeld_coefficient_mJ_per_K2_per_mol_of_atoms": 0.87, "density_g_per_cm3": 12.89, "volume_Å3_per_atom": 14.32, "magnetic_order": "none", "formation_energy_with_spin_orbit_eV_per_atom": -0.198, "band_gap_with_spin_orbit_eV": 0.0, "states_at_fermi_level_with_spin_orbit_per_eV_per_atom": 0.38, "dimensions_of_bonding": 3, "is_polar": false, "nearest_neighbours_Å": {"Tc–Tc": 2.6, "Tc–Pd": 2.75, "Tc–Pt": 2.75}, "neighbours": {"Tc1": "8 Tc (2 at 2.60, 4 at 2.65 and 2 at 2.91 Å), 2 Pt at 2.75 Å and 2 Pd at 2.76 Å [anticuboctahedron]", "Tc2": "8 Tc (2 at 2.61, 4 at 2.65 and 2 at 2.90 Å), 2 Pd at 2.75 Å and 2 Pt at 2.75 Å [anticuboctahedron]", "Pd": "12 Tc (6 at 2.75 and 6 at 2.76 Å) [anticuboctahedron]", "Pt": "12 Tc at 2.75 Å [anticuboctahedron]"}, "shortest_distances_of_other_pairs_Å": {"Pd–Pt": 3.86}, "lowest_mixture_of_other_formulas": [{"formula": "Tc3Pd", "space_group": "P6_3/mmc", "share_of_atoms": 0.5, "formation_energy_eV_per_atom": -0.088, "structure_is_from": "the Materials Project"}, {"formula": "Tc3Pt", "space_group": "P6_3/mmc", "share_of_atoms": 0.5, "formation_energy_eV_per_atom": -0.307, "structure_is_from": "the Materials Project"}], "energy_above_that_mixture_meV_per_atom": -1}, "notes_on_the_results": {"notes": ["No lower state came from starting with parallel spins."]}, "run_times": {"relaxation_and_ground_state": ["The learned potential PET-MAD, first guess at the structure, which DFT may not use (8 atoms): 33 s on 4 vCPUs (AMD EPYC).", "r²SCAN single point, 5 runs (8 atoms): from 10 s (392 k-points, light settings) to 20 s (972 k-points) on 4 vCPUs (Intel Xeon), summing to 78 s.", "r²SCAN relaxation (8 atoms, 441 k-points, 6 steps): 28 s on 4 vCPUs (Intel Xeon).", "r²SCAN relaxation (8 atoms, 972 k-points, 5 steps): 32 s on 16 vCPUs (Intel Xeon).", "r²SCAN single point with band energies (8 atoms, 441 k-points, bands at 166 k-points): 37 s on 4 vCPUs (Intel Xeon).", "r²SCAN single point with density of states (8 atoms, 189 k-points, 1,512-point k-mesh for the density of states): 24 s on 4 vCPUs (Intel Xeon).", "r²SCAN+SOC single point with density of states (8 atoms, 189 k-points, 1,512-point k-mesh for the density of states): 33 s on 16 vCPUs (Intel Xeon).", "Together these used 31 vCPU-minutes."]}}